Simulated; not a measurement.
{"formula": "PrOCl", "space_group": "P4/nmm", "property": "infrared spectrum", "method": {"name": "r²SCAN, from the harmonic vibrations at Γ and the Born charges", "program": "our DFT code", "known_error": "In our tests of r²SCAN on 200 measured infrared and Raman lines of 41 crystals, half of the frequencies were within 1.6% and nine in ten within 7%, soft ones worst, but no intensity was compared with a measurement; none of those tests used our PAW files with 4f in the core."}, "notes": ["By symmetry, the optical modes are 2A1g + B1g + 3Eg, seen in Raman spectra alone; and 2A2u + 2Eu, seen in infrared spectra alone.", "Only a few kinds of bond are examined in naming a mode's motion, so it may also stretch others.", "The lines are at their harmonic, transverse frequencies. Stability away from Γ wasn't calculated. Intensities are areas, averaged over directions and for a mole of the formula as it's written. A relative one has the largest as 100, and is null where symmetry forbids the line. Brackets give the direction of the field that is absorbed. Only the main shares of the kinetic energy are given.", "The remaining notes are on the crystal's structure and ground state.", "Pr is calculated as trivalent, with its 4f electrons held in the core, so their moment and levels are left out. Its PAW file is pslibrary's, regenerated with an added f projector that was set by agreement with VASP.", "Pr's filled 4f level can really lie above the anions' bands, and narrow the gap greatly.", "The gap in r²SCAN is usually too narrow, unless a real 4f level lies inside it."], "values": {"infrared_active_lines": 4, "strongest_line_cm-1": 344, "its_intensity_km_per_mol": 1181, "total_intensity_km_per_mol": 1767, "highest_polar_longitudinal_frequency_cm-1": 545, "lines": [{"frequency_cm-1": 110, "symmetry": "Eu (⊥ c)", "relative_intensity": 15, "raman_active": false, "kinetic_energy": "Cl 81%, Pr 18%"}, {"frequency_cm-1": 122, "symmetry": "Eg", "relative_intensity": null, "raman_active": true, "kinetic_energy": "Pr 99%"}, {"frequency_cm-1": 159, "symmetry": "A2u (∥ c)", "relative_intensity": 12, "raman_active": false, "kinetic_energy": "Cl 78%, Pr 21%"}, {"frequency_cm-1": 178, "symmetry": "Eg", "relative_intensity": null, "raman_active": true, "kinetic_energy": "Cl 99%"}, {"frequency_cm-1": 186, "symmetry": "A1g", "relative_intensity": null, "raman_active": true, "kinetic_energy": "Pr 76%, Cl 24%"}, {"frequency_cm-1": 214, "symmetry": "A1g", "relative_intensity": null, "raman_active": true, "kinetic_energy": "Cl 76%, Pr 24%"}, {"frequency_cm-1": 344, "symmetry": "Eu (⊥ c)", "relative_intensity": 100, "raman_active": false, "kinetic_energy": "O 91%", "motion": "stretches Pr–O"}, {"frequency_cm-1": 362, "symmetry": "B1g", "relative_intensity": null, "raman_active": true, "kinetic_energy": "O 100%", "motion": "stretches Pr–O"}, {"frequency_cm-1": 471, "symmetry": "Eg", "relative_intensity": null, "raman_active": true, "kinetic_energy": "O 99%", "motion": "stretches Pr–O"}, {"frequency_cm-1": 479, "symmetry": "A2u (∥ c)", "relative_intensity": 22, "raman_active": false, "kinetic_energy": "O 91%", "motion": "stretches Pr–O"}]}, "structure": {"origin_choice": 2, "cell": {"a": 4.092, "c": 6.847}, "sites": [["Pr", "2c", 0.25, 0.25, 0.175], ["O", "2a", 0.75, 0.25, 0], ["Cl", "2c", 0.25, 0.25, 0.6284]], "relaxed_in": "r²SCAN", "starting_structure": "a measured one from the Crystallography Open Database"}, "ground_state": {"method": "r²SCAN", "program": "our DFT code", "energy_above_hull_meV_per_atom": 0, "magnetic_order_without_4f_moments": "none"}, "notes_on_the_results": {"notes": ["The Born charges, as means over directions and each element's atoms, are 3.99 for Pr, −2.61 for O and −1.38 for Cl."]}, "run_times": {"this_property": ["Our DFT code, r²SCAN DFPT Γ-point phonons, permittivity and Born charges with their ground state (6 atoms, 72 k-points, 144-point k-mesh for the field's response in a reduced basis, 480-point k-mesh for the sum of the electric susceptibility): 1.9 min on 4 vCPUs (AMD EPYC)."]}}